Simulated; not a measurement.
{"material": "amorphous Al₁O₀.₆N₀.₆ on 4H-SiC", "family": "amorphous insulators on GaN and silicon carbide", "design": {"channel": "4H-SiC", "host": "Al", "guest": null, "share": 0.1, "nitrogen": 0.5}, "what": "one periodic stack of amorphous Al₁O₀.₆N₀.₆ and 4H-SiC(0001), with two interfaces", "formula": "Al57C120H24N39O39Si120", "method": "Quenched from the melt with the learned potential PET-MAD, and partly relaxed in r²SCAN with the channel's inner planes held. The barriers use this stack's line-up, HSE06 edges for the channel, and dielectric-dependent PBE0 edges for the vibrating glass. The channel is two mirrored halves, whose backs are capped with hydrogen and face each other across a gap.", "check_against_measurements": {"summary": "Barriers for holes were compared with 18 photoemission values from three groups, mostly of simple oxides on GaN. A change of insulator within one group's values was 0.63 eV off, against 1.03 eV for predicting no change, but among the metal oxides alone it was hardly better than predicting no change. Barriers for electrons failed the same check (1.6 eV off, no better than no change), and oxynitrides, the interface's own dipole and the other properties are unchecked.", "properties": {"barrier for holes": {"bar": "missed, with an error in a change of 0.63 eV, where 0.5 was allowed and predicting no change gives 1.03", "least_change_taken_as_resolved": "0.65 eV"}}, "failed": {"barrier for electrons": "an error in a change of 1.63 eV, against a bar of 0.50 and 1.60 for predicting no change"}}, "known_limit": "Against 12 measured cases on GaN and SiC, ten of this method's conduction edges were within about 0.8 eV, as often high as low. MgO's was about 3 eV too low, and that of an oxide of Al and Ti 1.5 eV too high. So a change in the barrier for electrons between insulators was no better than predicting none.", "caveats": ["By our own rule, a cell is partly crystallised if its cations' strongest Bragg peak is over half a perfect crystal's. Glassy ones have 0.15 to 0.4 of it, and some lie between.", "The hybrid's gaps of these glasses can miss those of real films by about 2 eV either way. Silica's is 9.9 eV against a measured 8.9 (Afanas'ev and Stesmans, 2000), and MgO's barriers on GaN are 2.3 eV for holes and 0.1 for electrons, against a measured 1.2 and 2.8 (Supardan and colleagues, 2019)."], "against_photoemission": "This very pair wasn't compared. In the check's Al₂O₃ on 4H-SiC, the insulator's conduction edge over the channel's valence edge is 0.82 eV below one group's measured value, and the barrier for holes is 0.71 eV above one group's measured value. Nitrogen moves the valence edge, and this design may miss by another amount.", "quench_ps": 13.8, "partly_crystallised": false, "strongest_bragg_peak_of_the_cations": 0.18, "barriers_ev": {"electrons": -0.125, "holes": 1.682}, "r2scan_gap_at_one_k_point_ev": 2.398, "largest_force_left_ev_angstrom": 0.111, "structure_from_learned_potential": {"lattice_angstrom": [[9.228, 5.328, 0.0], [-9.228, 5.328, 0.0], [0.0, 0.0, 45.021]], "sites_fractional": [["Si", 0.0049, 0.504, 0.61], ["Si", 0.172, 0.8399, 0.6105], ["Si", 0.9999, 0.0043, 0.607], ["Si", 0.168, 0.3368, 0.6087], ["Si", 0.3345, 0.6777, 0.6103], ["Si", 0.3328, 0.1701, 0.6081], ["Si", 0.4981, 0.5031, 0.6074], ["Si", 0.6672, 0.8341, 0.6092], ["Si", 0.5074, 0.01, 0.608], ["Si", 0.6694, 0.3388, 0.6084], ["Si", 0.8384, 0.669, 0.6088], ["Si", 0.835, 0.174, 0.6102], ["C", 0.1682, 0.6731, 0.5953], ["C", 0.3362, 0.0047, 0.5949], ["C", 0.1677, 0.1702, 0.594], ["C", 0.3335, 0.5076, 0.5954], ["C", 0.5022, 0.8386, 0.595], ["C", 0.5006, 0.3364, 0.5949], ["C", 0.6685, 0.6676, 0.5948], ["C", 0.8327, 0.0045, 0.5951], ["C", 0.6711, 0.1743, 0.5946], ["C", 0.8362, 0.502, 0.5949], ["C", 0.0041, 0.8381, 0.5952], ["C", 0.0012, 0.3364, 0.5948], ["Si", 0.1669, 0.6679, 0.5533], ["Si", 0.3332, 0.0, 0.5529], ["Si", 0.1666, 0.1672, 0.5524], ["Si", 0.333, 0.502, 0.5531], ["Si", 0.4999, 0.8338, 0.5531], ["Si", 0.5002, 0.3337, 0.5527], ["Si", 0.6671, 0.6669, 0.5529], ["Si", 0.833, 0.0011, 0.5531], ["Si", 0.668, 0.1682, 0.5527], ["Si", 0.8339, 0.5, 0.553], ["Si", 0.0011, 0.8339, 0.553], ["Si", 0.9998, 0.3336, 0.5532], ["C", 0.1667, 0.5, 0.5389], ["C", 0.3333, 0.8333, 0.5389], ["C", 0.1667, 1.0, 0.5389], ["C", 0.3333, 0.3333, 0.5389], ["C", 0.5, 0.6667, 0.5389], ["C", 0.5, 0.1667, 0.5389], ["C", 0.6667, 0.5, 0.5389], ["C", 0.8333, 0.8333, 0.5389], ["C", 0.6667, 1.0, 0.5389], ["C", 0.8333, 0.3333, 0.5389], ["C", 0.0, 0.6667, 0.5389], ["C", 0.0, 0.1667, 0.5389], ["Si", 0.1667, 0.5, 0.4968], ["Si", 0.3333, 0.8333, 0.4968], ["Si", 0.1667, 1.0, 0.4968], ["Si", 0.3333, 0.3333, 0.4968], ["Si", 0.5, 0.6667, 0.4968], ["Si", 0.5, 0.1667, 0.4968], ["Si", 0.6667, 0.5, 0.4968], ["Si", 0.8333, 0.8333, 0.4968], ["Si", 0.6667, 1.0, 0.4968], ["Si", 0.8333, 0.3333, 0.4968], ["Si", 0.0, 0.6667, 0.4968], ["Si", 0.0, 0.1667, 0.4968], ["C", 0.1667, 0.6667, 0.4828], ["C", 0.3333, 0.0, 0.4828], ["C", 0.1667, 0.1667, 0.4828], ["C", 0.3333, 0.5, 0.4828], ["C", 0.5, 0.8333, 0.4828], ["C", 0.5, 0.3333, 0.4828], ["C", 0.6667, 0.6667, 0.4828], ["C", 0.8333, 0.0, 0.4828], ["C", 0.6667, 0.1667, 0.4828], ["C", 0.8333, 0.5, 0.4828], ["C", 0.0, 0.8333, 0.4828], ["C", 0.0, 0.3333, 0.4828], ["Si", 0.1667, 0.6667, 0.4409], ["Si", 0.3333, 0.0, 0.4409], ["Si", 0.1667, 0.1667, 0.4409], ["Si", 0.3333, 0.5, 0.4409], ["Si", 0.5, 0.8333, 0.4409], ["Si", 0.5, 0.3333, 0.4409], ["Si", 0.6667, 0.6667, 0.4409], ["Si", 0.8333, 0.0, 0.4409], ["Si", 0.6667, 0.1667, 0.4409], ["Si", 0.8333, 0.5, 0.4409], ["Si", 0.0, 0.8333, 0.4409], ["Si", 0.0, 0.3333, 0.4409], ["C", 1.0, 0.5, 0.4271], ["C", 0.1667, 0.8333, 0.4271], ["C", 0.0, 0.0, 0.4271], ["C", 0.1667, 0.3333, 0.4271], ["C", 0.3333, 0.6667, 0.4271], ["C", 0.3333, 0.1667, 0.4271], ["C", 0.5, 0.5, 0.4271], ["C", 0.6667, 0.8333, 0.4271], ["C", 0.5, 1.0, 0.4271], ["C", 0.6667, 0.3333, 0.4271], ["C", 0.8333, 0.6667, 0.4271], ["C", 0.8333, 0.1667, 0.4271], ["Si", 1.0, 0.5, 0.385], ["Si", 0.1667, 0.8333, 0.385], ["Si", 0.0, 0.0, 0.385], ["Si", 0.1667, 0.3333, 0.385], ["Si", 0.3333, 0.6667, 0.385], ["Si", 0.3333, 0.1667, 0.385], ["Si", 0.5, 0.5, 0.385], ["Si", 0.6667, 0.8333, 0.385], ["Si", 0.5, 1.0, 0.385], ["Si", 0.6667, 0.3333, 0.385], ["Si", 0.8333, 0.6667, 0.385], ["Si", 0.8333, 0.1667, 0.385], ["C", 0.1667, 0.6667, 0.371], ["C", 0.3333, 0.0, 0.371], ["C", 0.1667, 0.1667, 0.371], ["C", 0.3333, 0.5, 0.371], ["C", 0.5, 0.8333, 0.371], ["C", 0.5, 0.3333, 0.371], ["C", 0.6667, 0.6667, 0.371], ["C", 0.8333, 0.0, 0.371], ["C", 0.6667, 0.1667, 0.371], ["C", 0.8333, 0.5, 0.371], ["C", 0.0, 0.8333, 0.371], ["C", 0.0, 0.3333, 0.371], ["H", 0.1667, 0.6667, 0.3472], ["H", 0.3333, 0.0, 0.3472], ["H", 0.1667, 0.1667, 0.3472], ["H", 0.3333, 0.5, 0.3472], ["H", 0.5, 0.8333, 0.3472], ["H", 0.5, 0.3333, 0.3472], ["H", 0.6667, 0.6667, 0.3472], ["H", 0.8333, 0.0, 0.3472], ["H", 0.6667, 0.1667, 0.3472], ["H", 0.8333, 0.5, 0.3472], ["H", 0.0, 0.8333, 0.3472], ["H", 0.0, 0.3333, 0.3472], ["Si", 0.9969, 0.502, 0.0028], ["Si", 0.1629, 0.8319, 0.0018], ["Si", 0.0076, 0.0054, 0.9987], ["Si", 0.163, 0.3378, 0.999], ["Si", 0.3376, 0.6771, 0.9992], ["Si", 0.3333, 0.1653, 0.9991], ["Si", 0.4925, 0.5017, 0.9993], ["Si", 0.671, 0.8369, 0.999], ["Si", 0.5003, 0.0028, 0.9974], ["Si", 0.6669, 0.337, 0.9973], ["Si", 0.8251, 0.6643, 0.9984], ["Si", 0.83, 0.1659, 0.0028], ["C", 0.1664, 0.668, 0.0145], ["C", 0.3317, 0.9997, 0.0139], ["C", 0.1701, 0.1722, 0.0131], ["C", 0.3296, 0.5037, 0.0135], ["C", 0.5052, 0.8397, 0.0135], ["C", 0.498, 0.3349, 0.0122], ["C", 0.6627, 0.6667, 0.0133], ["C", 0.8371, 0.0011, 0.014], ["C", 0.6643, 0.1697, 0.0137], ["C", 0.8301, 0.5028, 0.014], ["C", 0.9951, 0.8325, 0.0131], ["C", 0.9975, 0.3347, 0.0151], ["Si", 0.1672, 0.6671, 0.0563], ["Si", 0.3336, 0.0002, 0.0557], ["Si", 0.1676, 0.1678, 0.0554], ["Si", 0.3328, 0.5006, 0.0555], ["Si", 0.5013, 0.8348, 0.0554], ["Si", 0.4995, 0.3334, 0.0551], ["Si", 0.6659, 0.6667, 0.0555], ["Si", 0.8338, 0.9995, 0.0559], ["Si", 0.6656, 0.1671, 0.0555], ["Si", 0.832, 0.5003, 0.0559], ["Si", 0.9985, 0.8331, 0.0555], ["Si", 0.9999, 0.3335, 0.0565], ["C", 0.1667, 0.5, 0.0698], ["C", 0.3333, 0.8333, 0.0698], ["C", 0.1667, 1.0, 0.0698], ["C", 0.3333, 0.3333, 0.0698], ["C", 0.5, 0.6667, 0.0698], ["C", 0.5, 0.1667, 0.0698], ["C", 0.6667, 0.5, 0.0698], ["C", 0.8333, 0.8333, 0.0698], ["C", 0.6667, 1.0, 0.0698], ["C", 0.8333, 0.3333, 0.0698], ["C", 0.0, 0.6667, 0.0698], ["C", 0.0, 0.1667, 0.0698], ["Si", 0.1667, 0.5, 0.1119], ["Si", 0.3333, 0.8333, 0.1119], ["Si", 0.1667, 1.0, 0.1119], ["Si", 0.3333, 0.3333, 0.1119], ["Si", 0.5, 0.6667, 0.1119], ["Si", 0.5, 0.1667, 0.1119], ["Si", 0.6667, 0.5, 0.1119], ["Si", 0.8333, 0.8333, 0.1119], ["Si", 0.6667, 1.0, 0.1119], ["Si", 0.8333, 0.3333, 0.1119], ["Si", 0.0, 0.6667, 0.1119], ["Si", 0.0, 0.1667, 0.1119], ["C", 0.1667, 0.6667, 0.1259], ["C", 0.3333, 0.0, 0.1259], ["C", 0.1667, 0.1667, 0.1259], ["C", 0.3333, 0.5, 0.1259], ["C", 0.5, 0.8333, 0.1259], ["C", 0.5, 0.3333, 0.1259], ["C", 0.6667, 0.6667, 0.1259], ["C", 0.8333, 0.0, 0.1259], ["C", 0.6667, 0.1667, 0.1259], ["C", 0.8333, 0.5, 0.1259], ["C", 0.0, 0.8333, 0.1259], ["C", 0.0, 0.3333, 0.1259], ["Si", 0.1667, 0.6667, 0.1678], ["Si", 0.3333, 0.0, 0.1678], ["Si", 0.1667, 0.1667, 0.1678], ["Si", 0.3333, 0.5, 0.1678], ["Si", 0.5, 0.8333, 0.1678], ["Si", 0.5, 0.3333, 0.1678], ["Si", 0.6667, 0.6667, 0.1678], ["Si", 0.8333, 0.0, 0.1678], ["Si", 0.6667, 0.1667, 0.1678], ["Si", 0.8333, 0.5, 0.1678], ["Si", 0.0, 0.8333, 0.1678], ["Si", 0.0, 0.3333, 0.1678], ["C", 1.0, 0.5, 0.1816], ["C", 0.1667, 0.8333, 0.1816], ["C", 0.0, 0.0, 0.1816], ["C", 0.1667, 0.3333, 0.1816], ["C", 0.3333, 0.6667, 0.1816], ["C", 0.3333, 0.1667, 0.1816], ["C", 0.5, 0.5, 0.1816], ["C", 0.6667, 0.8333, 0.1816], ["C", 0.5, 1.0, 0.1816], ["C", 0.6667, 0.3333, 0.1816], ["C", 0.8333, 0.6667, 0.1816], ["C", 0.8333, 0.1667, 0.1816], ["Si", 1.0, 0.5, 0.2237], ["Si", 0.1667, 0.8333, 0.2237], ["Si", 0.0, 0.0, 0.2237], ["Si", 0.1667, 0.3333, 0.2237], ["Si", 0.3333, 0.6667, 0.2237], ["Si", 0.3333, 0.1667, 0.2237], ["Si", 0.5, 0.5, 0.2237], ["Si", 0.6667, 0.8333, 0.2237], ["Si", 0.5, 1.0, 0.2237], ["Si", 0.6667, 0.3333, 0.2237], ["Si", 0.8333, 0.6667, 0.2237], ["Si", 0.8333, 0.1667, 0.2237], ["C", 0.1667, 0.6667, 0.2377], ["C", 0.3333, 0.0, 0.2377], ["C", 0.1667, 0.1667, 0.2377], ["C", 0.3333, 0.5, 0.2377], ["C", 0.5, 0.8333, 0.2377], ["C", 0.5, 0.3333, 0.2377], ["C", 0.6667, 0.6667, 0.2377], ["C", 0.8333, 0.0, 0.2377], ["C", 0.6667, 0.1667, 0.2377], ["C", 0.8333, 0.5, 0.2377], ["C", 0.0, 0.8333, 0.2377], ["C", 0.0, 0.3333, 0.2377], ["H", 0.1667, 0.6667, 0.2615], ["H", 0.3333, 0.0, 0.2615], ["H", 0.1667, 0.1667, 0.2615], ["H", 0.3333, 0.5, 0.2615], ["H", 0.5, 0.8333, 0.2615], ["H", 0.5, 0.3333, 0.2615], ["H", 0.6667, 0.6667, 0.2615], ["H", 0.8333, 0.0, 0.2615], ["H", 0.6667, 0.1667, 0.2615], ["H", 0.8333, 0.5, 0.2615], ["H", 0.0, 0.8333, 0.2615], ["H", 0.0, 0.3333, 0.2615], ["Al", 0.3142, 0.5274, 0.9397], ["Al", 0.8198, 0.9277, 0.7387], ["N", 0.7329, 0.2588, 0.7973], ["Al", 0.5787, 0.6616, 0.6686], ["N", 0.8309, 0.7615, 0.7381], ["O", 0.5179, 0.0269, 0.6443], ["Al", 0.2848, 0.1204, 0.8818], ["Al", 0.716, 0.2446, 0.6758], ["N", 0.0139, 0.3102, 0.8031], ["N", 0.3469, 0.6982, 0.9616], ["O", 0.2119, 0.8428, 0.8068], ["N", 0.3444, 0.2927, 0.8607], ["N", 0.4342, 0.1403, 0.7535], ["Al", 0.3398, 0.2468, 0.8209], ["Al", 0.2682, 0.4047, 0.8752], ["Al", 0.5146, 0.1793, 0.9436], ["Al", 0.5149, 0.8138, 0.7758], ["Al", 0.8399, 0.4904, 0.9414], ["N", 0.6689, 0.3422, 0.9594], ["O", 0.9837, 0.4929, 0.9659], ["O", 0.1925, 0.5751, 0.9184], ["Al", 0.5368, 0.8644, 0.9414], ["Al", 0.0972, 0.7866, 0.8844], ["O", 0.9931, 0.6924, 0.6976], ["N", 0.6194, 0.9946, 0.9063], ["O", 0.3729, 0.4223, 0.8017], ["N", 0.0119, 0.6114, 0.764], ["O", 0.5036, 0.6927, 0.9188], ["O", 0.2726, 0.3758, 0.9131], ["Al", 0.6321, 0.9554, 0.8657], ["O", 0.162, 0.5957, 0.7038], ["N", 0.6822, 0.1241, 0.7092], ["Al", 0.8314, 0.9958, 0.6613], ["N", 0.4738, 0.1835, 0.8998], ["Al", 0.0974, 0.9182, 0.8206], ["O", 0.5761, 0.732, 0.8026], ["Al", 0.8229, 0.5683, 0.6771], ["O", 0.4883, 0.494, 0.6443], ["N", 0.746, 0.1578, 0.8552], ["N", 0.1114, 0.0298, 0.6997], ["Al", 0.1161, 0.6652, 0.6698], ["N", 0.0189, 0.5023, 0.6477], ["Al", 0.8584, 0.0114, 0.9478], ["O", 0.6588, 0.3377, 0.6462], ["Al", 0.7618, 0.8348, 0.8216], ["N", 0.6518, 0.551, 0.6878], ["O", 0.6456, 0.8996, 0.7484], ["Al", 0.4499, 0.3032, 0.7317], ["Al", 0.8653, 0.6059, 0.832], ["O", 0.4914, 0.9514, 0.793], ["Al", 0.5735, 0.6771, 0.8832], ["N", 0.7074, 0.448, 0.8541], ["N", 0.6748, 0.8299, 0.6467], ["N", 0.4333, 0.8973, 0.8581], ["Al", 0.9133, 0.4071, 0.7825], ["O", 0.2561, 0.6142, 0.8181], ["Al", 0.1037, 0.1785, 0.7188], ["Al", 0.5453, 0.1437, 0.7848], ["Al", 0.5238, 0.3685, 0.6676], ["Al", 0.9432, 0.744, 0.7691], ["O", 0.9618, 0.5189, 0.8195], ["O", 0.4805, 0.5166, 0.9625], ["Al", 0.8274, 0.1714, 0.8182], ["N", 0.5036, 0.0094, 0.9596], ["N", 0.0275, 0.0179, 0.9601], ["Al", 0.6627, 0.2695, 0.837], ["Al", 0.0381, 0.5061, 0.8954], ["N", 0.6351, 0.5569, 0.9027], ["Al", 0.1323, 0.2081, 0.932], ["Al", 0.8075, 0.5916, 0.887], ["Al", 0.3142, 0.7022, 0.8584], ["O", 0.7939, 0.9553, 0.6996], ["N", 0.2526, 0.8847, 0.9124], ["Al", 0.4439, 0.9915, 0.8963], ["N", 0.899, 0.7717, 0.8079], ["Al", 0.9869, 0.5276, 0.7239], ["O", 0.3348, 0.1449, 0.9615], ["Al", 0.2156, 0.7321, 0.9394], ["Al", 0.1776, 0.9797, 0.9419], ["Al", 0.9718, 0.3314, 0.9481], ["Al", 0.0192, 0.8549, 0.717], ["Al", 0.6053, 0.9153, 0.7082], ["O", 0.8399, 0.423, 0.6941], ["N", 0.8376, 0.1775, 0.6497], ["O", 0.7959, 0.6397, 0.9614], ["N", 0.1667, 0.102, 0.8007], ["Al", 0.0217, 0.338, 0.6624], ["N", 0.4009, 0.588, 0.861], ["Al", 0.422, 0.5862, 0.8208], ["N", 0.4105, 0.8902, 0.7037], ["N", 0.3382, 0.6538, 0.7605], ["Al", 0.0198, 0.1485, 0.7879], ["O", 0.3376, 0.7085, 0.647], ["Al", 0.0807, 0.4543, 0.8308], ["O", 0.3237, 0.1719, 0.6447], ["O", 0.9308, 0.7282, 0.8625], ["Al", 0.8692, 0.2021, 0.7255], ["N", 0.9546, 0.1102, 0.7484], ["O", 0.8461, 0.0182, 0.8073], ["O", 0.0001, 0.0075, 0.6443], ["O", 0.1058, 0.9031, 0.7534], ["O", 0.0206, 0.268, 0.6988], ["O", 0.1368, 0.6557, 0.867], ["O", 0.8448, 0.1618, 0.9661], ["O", 0.8563, 0.6651, 0.6441], ["Al", 0.3449, 0.6944, 0.7181], ["N", 0.6966, 0.8283, 0.859], ["Al", 0.1668, 0.0232, 0.6627], ["Al", 0.5383, 0.3717, 0.8815], ["O", 0.1517, 0.8235, 0.9649], ["Al", 0.7982, 0.1723, 0.8985], ["N", 0.4934, 0.2426, 0.697], ["O", 0.9212, 0.3623, 0.7445], ["O", 0.099, 0.4007, 0.8668], ["O", 0.1821, 0.9609, 0.8575], ["N", 0.9591, 0.6265, 0.9115], ["Al", 0.2385, 0.0878, 0.7625], ["Al", 0.3856, 0.9622, 0.8249], ["Al", 0.6393, 0.6305, 0.7226], ["O", 0.9383, 0.1348, 0.9166], ["Al", 0.3794, 0.883, 0.663], ["O", 0.1637, 0.3322, 0.6445], ["N", 0.8819, 0.3522, 0.915], ["N", 0.1494, 0.349, 0.9607], ["N", 0.6893, 0.8431, 0.9596], ["N", 0.4636, 0.1638, 0.8212], ["Al", 0.1934, 0.6855, 0.7843], ["O", 0.1667, 0.0856, 0.9114], ["N", 0.5168, 0.7, 0.7048], ["Al", 0.4902, 0.0891, 0.7166], ["Al", 0.3555, 0.4581, 0.7625], ["Al", 0.6363, 0.6453, 0.9417], ["N", 0.1918, 0.8561, 0.6506], ["N", 0.2642, 0.2732, 0.7434], ["O", 0.5264, 0.4881, 0.7472]]}, "structure_after_r2scan": {"lattice_angstrom": [[9.228, 5.328, 0.0], [-9.228, 5.328, 0.0], [0.0, 0.0, 45.021]], "sites_fractional": [["Si", 0.0007, 0.4999, 0.6098], ["Si", 0.172, 0.8363, 0.6105], ["Si", 0.0003, 0.0014, 0.6073], ["Si", 0.1667, 0.3352, 0.6092], ["Si", 0.3321, 0.6723, 0.6101], ["Si", 0.3331, 0.1683, 0.6083], ["Si", 0.4984, 0.4989, 0.6075], ["Si", 0.6658, 0.8292, 0.6098], ["Si", 0.5068, 0.0073, 0.6082], ["Si", 0.6697, 0.3353, 0.6078], ["Si", 0.8377, 0.6667, 0.6087], ["Si", 0.8336, 0.1686, 0.6105], ["C", 0.1663, 0.6685, 0.5954], ["C", 0.3361, 0.0026, 0.5951], ["C", 0.1676, 0.1688, 0.5945], ["C", 0.3336, 0.5043, 0.5958], ["C", 0.5008, 0.8353, 0.5956], ["C", 0.5006, 0.3332, 0.5949], ["C", 0.6676, 0.6647, 0.5949], ["C", 0.8322, 0.0005, 0.5955], ["C", 0.6706, 0.1706, 0.5947], ["C", 0.8349, 0.4998, 0.5945], ["C", 0.004, 0.8358, 0.5953], ["C", 0.9997, 0.3335, 0.595], ["Si", 0.1665, 0.6671, 0.5532], ["Si", 0.3332, 0.9999, 0.553], ["Si", 0.1666, 0.167, 0.5527], ["Si", 0.333, 0.5014, 0.5532], ["Si", 0.4998, 0.8332, 0.5533], ["Si", 0.5001, 0.333, 0.5526], ["Si", 0.6668, 0.6663, 0.553], ["Si", 0.8329, 0.0004, 0.5532], ["Si", 0.668, 0.1675, 0.5527], ["Si", 0.8337, 0.4996, 0.5528], ["Si", 0.0012, 0.8335, 0.553], ["Si", 0.9994, 0.333, 0.5532], ["C", 0.1667, 0.5, 0.5389], ["C", 0.3333, 0.8333, 0.5389], ["C", 0.1667, 1.0, 0.5389], ["C", 0.3333, 0.3333, 0.5389], ["C", 0.5, 0.6667, 0.5389], ["C", 0.5, 0.1667, 0.5389], ["C", 0.6667, 0.5, 0.5389], ["C", 0.8333, 0.8333, 0.5389], ["C", 0.6667, 1.0, 0.5389], ["C", 0.8333, 0.3333, 0.5389], ["C", 0.0, 0.6667, 0.5389], ["C", 0.0, 0.1667, 0.5389], ["Si", 0.1667, 0.5, 0.4968], ["Si", 0.3333, 0.8333, 0.4968], ["Si", 0.1667, 1.0, 0.4968], ["Si", 0.3333, 0.3333, 0.4968], ["Si", 0.5, 0.6667, 0.4968], ["Si", 0.5, 0.1667, 0.4968], ["Si", 0.6667, 0.5, 0.4968], ["Si", 0.8333, 0.8333, 0.4968], ["Si", 0.6667, 1.0, 0.4968], ["Si", 0.8333, 0.3333, 0.4968], ["Si", 0.0, 0.6667, 0.4968], ["Si", 0.0, 0.1667, 0.4968], ["C", 0.1667, 0.6667, 0.4828], ["C", 0.3333, 0.0, 0.4828], ["C", 0.1667, 0.1667, 0.4828], ["C", 0.3333, 0.5, 0.4828], ["C", 0.5, 0.8333, 0.4828], ["C", 0.5, 0.3333, 0.4828], ["C", 0.6667, 0.6667, 0.4828], ["C", 0.8333, 0.0, 0.4828], ["C", 0.6667, 0.1667, 0.4828], ["C", 0.8333, 0.5, 0.4828], ["C", 0.0, 0.8333, 0.4828], ["C", 0.0, 0.3333, 0.4828], ["Si", 0.1667, 0.6667, 0.4409], ["Si", 0.3333, 0.0, 0.4409], ["Si", 0.1667, 0.1667, 0.4409], ["Si", 0.3333, 0.5, 0.4409], ["Si", 0.5, 0.8333, 0.4409], ["Si", 0.5, 0.3333, 0.4409], ["Si", 0.6667, 0.6667, 0.4409], ["Si", 0.8333, 0.0, 0.4409], ["Si", 0.6667, 0.1667, 0.4409], ["Si", 0.8333, 0.5, 0.4409], ["Si", 0.0, 0.8333, 0.4409], ["Si", 0.0, 0.3333, 0.4409], ["C", 1.0, 0.5, 0.4271], ["C", 0.1667, 0.8333, 0.4271], ["C", 0.0, 0.0, 0.4271], ["C", 0.1667, 0.3333, 0.4271], ["C", 0.3333, 0.6667, 0.4271], ["C", 0.3333, 0.1667, 0.4271], ["C", 0.5, 0.5, 0.4271], ["C", 0.6667, 0.8333, 0.4271], ["C", 0.5, 1.0, 0.4271], ["C", 0.6667, 0.3333, 0.4271], ["C", 0.8333, 0.6667, 0.4271], ["C", 0.8333, 0.1667, 0.4271], ["Si", 1.0, 0.5, 0.385], ["Si", 0.1667, 0.8333, 0.385], ["Si", 0.0, 0.0, 0.385], ["Si", 0.1667, 0.3333, 0.385], ["Si", 0.3333, 0.6667, 0.385], ["Si", 0.3333, 0.1667, 0.385], ["Si", 0.5, 0.5, 0.385], ["Si", 0.6667, 0.8333, 0.385], ["Si", 0.5, 1.0, 0.385], ["Si", 0.6667, 0.3333, 0.385], ["Si", 0.8333, 0.6667, 0.385], ["Si", 0.8333, 0.1667, 0.385], ["C", 0.1667, 0.6667, 0.371], ["C", 0.3333, 0.0, 0.371], ["C", 0.1667, 0.1667, 0.371], ["C", 0.3333, 0.5, 0.371], ["C", 0.5, 0.8333, 0.371], ["C", 0.5, 0.3333, 0.371], ["C", 0.6667, 0.6667, 0.371], ["C", 0.8333, 0.0, 0.371], ["C", 0.6667, 0.1667, 0.371], ["C", 0.8333, 0.5, 0.371], ["C", 0.0, 0.8333, 0.371], ["C", 0.0, 0.3333, 0.371], ["H", 0.1667, 0.6667, 0.3472], ["H", 0.3333, 0.0, 0.3472], ["H", 0.1667, 0.1667, 0.3472], ["H", 0.3333, 0.5, 0.3472], ["H", 0.5, 0.8333, 0.3472], ["H", 0.5, 0.3333, 0.3472], ["H", 0.6667, 0.6667, 0.3472], ["H", 0.8333, 0.0, 0.3472], ["H", 0.6667, 0.1667, 0.3472], ["H", 0.8333, 0.5, 0.3472], ["H", 0.0, 0.8333, 0.3472], ["H", 0.0, 0.3333, 0.3472], ["Si", 0.996, 0.4974, 0.0028], ["Si", 0.1621, 0.8272, 0.0018], ["Si", 0.0077, 0.0011, 0.9988], ["Si", 0.1628, 0.3332, 0.9991], ["Si", 0.337, 0.6721, 0.9992], ["Si", 0.3329, 0.1608, 0.9992], ["Si", 0.492, 0.4969, 0.9996], ["Si", 0.6704, 0.8319, 0.9992], ["Si", 0.4998, 0.9977, 0.9975], ["Si", 0.666, 0.3322, 0.9974], ["Si", 0.8249, 0.6596, 0.9986], ["Si", 0.8297, 0.1617, 0.0027], ["C", 0.1659, 0.6637, 0.0144], ["C", 0.331, 0.9955, 0.0138], ["C", 0.1699, 0.1684, 0.0131], ["C", 0.3292, 0.4997, 0.0135], ["C", 0.5043, 0.8349, 0.0135], ["C", 0.4976, 0.331, 0.0122], ["C", 0.6624, 0.6624, 0.0133], ["C", 0.8364, 0.9972, 0.014], ["C", 0.6641, 0.1655, 0.0136], ["C", 0.8299, 0.4987, 0.0139], ["C", 0.9948, 0.8286, 0.013], ["C", 0.9971, 0.3308, 0.015], ["Si", 0.167, 0.6662, 0.0562], ["Si", 0.3334, 0.9994, 0.0557], ["Si", 0.1677, 0.1672, 0.0554], ["Si", 0.3325, 0.4999, 0.0555], ["Si", 0.5013, 0.8341, 0.0554], ["Si", 0.4993, 0.3326, 0.0551], ["Si", 0.6658, 0.6659, 0.0556], ["Si", 0.8337, 0.9989, 0.0559], ["Si", 0.6656, 0.1664, 0.0555], ["Si", 0.8319, 0.4996, 0.0558], ["Si", 0.9983, 0.8323, 0.0555], ["Si", 0.9997, 0.3329, 0.0565], ["C", 0.1667, 0.5, 0.0698], ["C", 0.3333, 0.8333, 0.0698], ["C", 0.1667, 1.0, 0.0698], ["C", 0.3333, 0.3333, 0.0698], ["C", 0.5, 0.6667, 0.0698], ["C", 0.5, 0.1667, 0.0698], ["C", 0.6667, 0.5, 0.0698], ["C", 0.8333, 0.8333, 0.0698], ["C", 0.6667, 1.0, 0.0698], ["C", 0.8333, 0.3333, 0.0698], ["C", 0.0, 0.6667, 0.0698], ["C", 0.0, 0.1667, 0.0698], ["Si", 0.1667, 0.5, 0.1119], ["Si", 0.3333, 0.8333, 0.1119], ["Si", 0.1667, 1.0, 0.1119], ["Si", 0.3333, 0.3333, 0.1119], ["Si", 0.5, 0.6667, 0.1119], ["Si", 0.5, 0.1667, 0.1119], ["Si", 0.6667, 0.5, 0.1119], ["Si", 0.8333, 0.8333, 0.1119], ["Si", 0.6667, 1.0, 0.1119], ["Si", 0.8333, 0.3333, 0.1119], ["Si", 0.0, 0.6667, 0.1119], ["Si", 0.0, 0.1667, 0.1119], ["C", 0.1667, 0.6667, 0.1259], ["C", 0.3333, 0.0, 0.1259], ["C", 0.1667, 0.1667, 0.1259], ["C", 0.3333, 0.5, 0.1259], ["C", 0.5, 0.8333, 0.1259], ["C", 0.5, 0.3333, 0.1259], ["C", 0.6667, 0.6667, 0.1259], ["C", 0.8333, 0.0, 0.1259], ["C", 0.6667, 0.1667, 0.1259], ["C", 0.8333, 0.5, 0.1259], ["C", 0.0, 0.8333, 0.1259], ["C", 0.0, 0.3333, 0.1259], ["Si", 0.1667, 0.6667, 0.1678], ["Si", 0.3333, 0.0, 0.1678], ["Si", 0.1667, 0.1667, 0.1678], ["Si", 0.3333, 0.5, 0.1678], ["Si", 0.5, 0.8333, 0.1678], ["Si", 0.5, 0.3333, 0.1678], ["Si", 0.6667, 0.6667, 0.1678], ["Si", 0.8333, 0.0, 0.1678], ["Si", 0.6667, 0.1667, 0.1678], ["Si", 0.8333, 0.5, 0.1678], ["Si", 0.0, 0.8333, 0.1678], ["Si", 0.0, 0.3333, 0.1678], ["C", 1.0, 0.5, 0.1816], ["C", 0.1667, 0.8333, 0.1816], ["C", 0.0, 0.0, 0.1816], ["C", 0.1667, 0.3333, 0.1816], ["C", 0.3333, 0.6667, 0.1816], ["C", 0.3333, 0.1667, 0.1816], ["C", 0.5, 0.5, 0.1816], ["C", 0.6667, 0.8333, 0.1816], ["C", 0.5, 1.0, 0.1816], ["C", 0.6667, 0.3333, 0.1816], ["C", 0.8333, 0.6667, 0.1816], ["C", 0.8333, 0.1667, 0.1816], ["Si", 1.0, 0.5, 0.2237], ["Si", 0.1667, 0.8333, 0.2237], ["Si", 0.0, 0.0, 0.2237], ["Si", 0.1667, 0.3333, 0.2237], ["Si", 0.3333, 0.6667, 0.2237], ["Si", 0.3333, 0.1667, 0.2237], ["Si", 0.5, 0.5, 0.2237], ["Si", 0.6667, 0.8333, 0.2237], ["Si", 0.5, 1.0, 0.2237], ["Si", 0.6667, 0.3333, 0.2237], ["Si", 0.8333, 0.6667, 0.2237], ["Si", 0.8333, 0.1667, 0.2237], ["C", 0.1667, 0.6667, 0.2377], ["C", 0.3333, 0.0, 0.2377], ["C", 0.1667, 0.1667, 0.2377], ["C", 0.3333, 0.5, 0.2377], ["C", 0.5, 0.8333, 0.2377], ["C", 0.5, 0.3333, 0.2377], ["C", 0.6667, 0.6667, 0.2377], ["C", 0.8333, 0.0, 0.2377], ["C", 0.6667, 0.1667, 0.2377], ["C", 0.8333, 0.5, 0.2377], ["C", 0.0, 0.8333, 0.2377], ["C", 0.0, 0.3333, 0.2377], ["H", 0.1667, 0.6667, 0.2615], ["H", 0.3333, 0.0, 0.2615], ["H", 0.1667, 0.1667, 0.2615], ["H", 0.3333, 0.5, 0.2615], ["H", 0.5, 0.8333, 0.2615], ["H", 0.5, 0.3333, 0.2615], ["H", 0.6667, 0.6667, 0.2615], ["H", 0.8333, 0.0, 0.2615], ["H", 0.6667, 0.1667, 0.2615], ["H", 0.8333, 0.5, 0.2615], ["H", 0.0, 0.8333, 0.2615], ["H", 0.0, 0.3333, 0.2615], ["Al", 0.3149, 0.5169, 0.9396], ["Al", 0.8238, 0.9069, 0.7383], ["N", 0.733, 0.2383, 0.7969], ["Al", 0.5947, 0.6481, 0.6684], ["N", 0.8361, 0.7413, 0.7375], ["O", 0.5185, 0.0212, 0.6448], ["Al", 0.2815, 0.1016, 0.8818], ["Al", 0.7012, 0.2223, 0.6773], ["N", 0.0133, 0.2882, 0.8031], ["N", 0.3474, 0.69, 0.9612], ["O", 0.2122, 0.8208, 0.8066], ["N", 0.3423, 0.2732, 0.8602], ["N", 0.4344, 0.118, 0.7527], ["Al", 0.3393, 0.2251, 0.8203], ["Al", 0.2669, 0.3858, 0.875], ["Al", 0.5147, 0.1694, 0.9435], ["Al", 0.5175, 0.7925, 0.7751], ["Al", 0.8371, 0.4812, 0.9414], ["N", 0.6673, 0.334, 0.9593], ["O", 0.982, 0.4852, 0.9657], ["O", 0.1893, 0.5621, 0.9186], ["Al", 0.5356, 0.8542, 0.9417], ["Al", 0.0947, 0.7708, 0.8841], ["O", 0.9991, 0.6701, 0.6971], ["N", 0.6188, 0.981, 0.9062], ["O", 0.3758, 0.4021, 0.8009], ["N", 0.0144, 0.5884, 0.7636], ["O", 0.5035, 0.6792, 0.9186], ["O", 0.2739, 0.3641, 0.9131], ["Al", 0.6321, 0.9382, 0.8657], ["O", 0.1656, 0.5712, 0.7026], ["N", 0.6809, 0.0985, 0.7097], ["Al", 0.8329, 0.9881, 0.6614], ["N", 0.472, 0.1683, 0.8997], ["Al", 0.0974, 0.897, 0.82], ["O", 0.5759, 0.7105, 0.8026], ["Al", 0.834, 0.5404, 0.6729], ["O", 0.4927, 0.4848, 0.6445], ["N", 0.7463, 0.1407, 0.8551], ["N", 0.117, 0.0111, 0.7002], ["Al", 0.1293, 0.6539, 0.6688], ["N", 0.0016, 0.4944, 0.6481], ["Al", 0.8572, 0.0032, 0.9479], ["O", 0.6654, 0.3329, 0.6457], ["Al", 0.761, 0.8141, 0.8216], ["N", 0.6629, 0.5307, 0.687], ["O", 0.6493, 0.8776, 0.7481], ["Al", 0.4561, 0.2812, 0.7304], ["Al", 0.864, 0.585, 0.8311], ["O", 0.4923, 0.9295, 0.7925], ["Al", 0.5708, 0.6587, 0.8832], ["N", 0.7042, 0.4294, 0.8536], ["N", 0.6736, 0.8214, 0.6474], ["N", 0.4325, 0.8785, 0.858], ["Al", 0.9148, 0.3846, 0.782], ["O", 0.2538, 0.5923, 0.8176], ["Al", 0.1055, 0.16, 0.7182], ["Al", 0.546, 0.1224, 0.7842], ["Al", 0.5261, 0.3526, 0.667], ["Al", 0.9472, 0.7227, 0.7684], ["O", 0.9579, 0.4947, 0.8196], ["O", 0.479, 0.5093, 0.9627], ["Al", 0.8265, 0.1512, 0.818], ["N", 0.5042, 0.0008, 0.9596], ["N", 0.0285, 0.0124, 0.9601], ["Al", 0.6619, 0.2505, 0.8363], ["Al", 0.0363, 0.4928, 0.8953], ["N", 0.633, 0.5394, 0.9027], ["Al", 0.1315, 0.197, 0.9322], ["Al", 0.8049, 0.5756, 0.8863], ["Al", 0.3116, 0.6824, 0.8579], ["O", 0.7992, 0.9376, 0.6995], ["N", 0.2507, 0.872, 0.9121], ["Al", 0.4429, 0.9765, 0.8961], ["N", 0.8986, 0.7507, 0.807], ["Al", 0.9892, 0.5063, 0.7231], ["O", 0.3346, 0.1368, 0.9614], ["Al", 0.2138, 0.7206, 0.9394], ["Al", 0.1775, 0.9704, 0.9419], ["Al", 0.9733, 0.325, 0.948], ["Al", 0.0218, 0.8316, 0.7158], ["Al", 0.6083, 0.8916, 0.7075], ["O", 0.8413, 0.3964, 0.6946], ["N", 0.8336, 0.1659, 0.6499], ["O", 0.7945, 0.6314, 0.9615], ["N", 0.1675, 0.0811, 0.7997], ["Al", 0.0114, 0.3285, 0.6632], ["N", 0.4001, 0.569, 0.8605], ["Al", 0.4194, 0.5646, 0.8202], ["N", 0.4114, 0.8663, 0.7035], ["N", 0.3411, 0.6317, 0.7598], ["Al", 0.0199, 0.1269, 0.7878], ["O", 0.3237, 0.6967, 0.6473], ["Al", 0.0781, 0.4325, 0.8306], ["O", 0.3267, 0.17, 0.6454], ["O", 0.929, 0.7082, 0.8614], ["Al", 0.8689, 0.1799, 0.7252], ["N", 0.9586, 0.09, 0.7483], ["O", 0.8463, 0.9981, 0.8076], ["O", 0.0028, 0.0034, 0.6447], ["O", 0.1097, 0.8797, 0.7525], ["O", 0.0183, 0.2455, 0.6982], ["O", 0.136, 0.6398, 0.867], ["O", 0.8466, 0.1559, 0.966], ["O", 0.8537, 0.6616, 0.6442], ["Al", 0.3486, 0.6694, 0.717], ["N", 0.696, 0.8099, 0.8593], ["Al", 0.1688, 0.0132, 0.6626], ["Al", 0.5358, 0.3537, 0.881], ["O", 0.1508, 0.8151, 0.9648], ["Al", 0.7979, 0.1594, 0.8983], ["N", 0.5075, 0.2222, 0.6959], ["O", 0.9243, 0.3405, 0.7442], ["O", 0.099, 0.3836, 0.8667], ["O", 0.1785, 0.9428, 0.8572], ["N", 0.9561, 0.614, 0.9112], ["Al", 0.2381, 0.0663, 0.7611], ["Al", 0.3864, 0.9415, 0.8242], ["Al", 0.6477, 0.6074, 0.7219], ["O", 0.9368, 0.1221, 0.9163], ["Al", 0.3809, 0.8759, 0.6631], ["O", 0.1595, 0.3352, 0.645], ["N", 0.88, 0.3401, 0.9148], ["N", 0.15, 0.3418, 0.9606], ["N", 0.689, 0.8344, 0.9597], ["N", 0.4633, 0.1427, 0.8205], ["Al", 0.1962, 0.6643, 0.7834], ["O", 0.1658, 0.0744, 0.9113], ["N", 0.5233, 0.6775, 0.7046], ["Al", 0.4917, 0.0633, 0.7169], ["Al", 0.3628, 0.437, 0.7614], ["Al", 0.6353, 0.6347, 0.9417], ["N", 0.1944, 0.8505, 0.6506], ["N", 0.2707, 0.2545, 0.7418], ["O", 0.5349, 0.4647, 0.7468]]}, "definitions": "The barrier for holes is the channel's valence edge less the insulator's, and that for electrons is the insulator's conduction edge less the channel's. By our own rule, the glass's valence edge passes over one filled level for every 20 anions, which in oxides usually puts it 0.2 to 0.7 eV under the highest, and with nitrogen can put it further. Its conduction edge passes over up to as many empty levels that are spread over fewer than ten atoms.", "run_times": ["r²SCAN and HSE06 on the channel's crystal (8 atoms): 8 s on 16 vCPUs (Intel Xeon).", "melt, quench and vibrations of the glass with PET-MAD, 6 runs (132 atoms): 2,852 to 2,933 s each on 4 vCPUs (AMD EPYC).", "r²SCAN relaxation of the glass in the DFT code, 6 runs (132 atoms): 133 to 817 s each on 16 vCPUs (AMD EPYC, Intel Xeon).", "levels of the glass in the DFT code, once with HSE06 and twice with dielectric-dependent PBE0, 6 runs (132 atoms): 118 to 254 s each on 16 vCPUs (AMD EPYC, Intel Xeon).", "melt and quench of the insulator on the channel with PET-MAD, 10 runs (303 atoms): 832 to 2,089 s each on 16 vCPUs (AMD EPYC, Intel Xeon).", "r²SCAN relaxation of the stack in the DFT code, 10 runs (399 atoms): 154 to 648 s each on 16 vCPUs (AMD EPYC, Intel Xeon)."]}